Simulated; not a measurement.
{"formula": "Na2W2O7", "space_group": "Cmce", "property": "permittivity and refractive index", "units": {}, "notes": ["The starting structure is a measured one from the Crystallography Open Database, with 44 atoms in the primitive cell.", "The ground states with a U are in PBE+U (U = 6.2 eV on W).", "A method without structure_from relaxed the crystal itself. Its time sums all of its runs on this crystal, with any search of magnetic orders. A method with structure_from starts from that ground state, whose runs its time leaves out, and so does one with relaxed_again_from, which then relaxes the crystal by its own method. Runs on elements and free atoms, which many crystals share, are mostly left out too. Machines differ, so like runs' times can differ severalfold. K-points are counted before symmetry."], "notes_on_several_methods": [{"methods": ["B3LYP", "HSE06", "HSE06+D3", "HSEsol", "PBE0", "r²SCAN0", "r²SCANh"], "note": "The force constants come from a coarser k-mesh than usual, and are corrected by the change that r²SCAN shows between the two."}], "calculated": {"the local density approximation": [{"method": "LDA", "program": "dft", "structure_from": "LDA", "calculation": "the dielectric response", "qualified_as": {"refractive index": "of the electrons alone, at long wavelengths", "birefringence": "of the electrons alone, at long wavelengths; in size"}, "values": {"static permittivity": 8.73, "electronic permittivity": 3.39, "refractive index": 1.84, "birefringence": 0.226}, "details": {"static permittivity": "a mean over directions, with 12.7 along a, 5.95 along b and 7.57 along c of the calculated Cmce cell", "electronic permittivity": "a mean over directions, with 3.85 along a, 3.02 along b and 3.3 along c of the calculated Cmce cell", "refractive index": "a mean over directions, with 1.96 along a, 1.74 along b and 1.82 along c of the calculated Cmce cell"}, "vCPU_hours": 0.82, "longest_run": "LDA DFPT Γ-point phonons, permittivity and Born charges with their ground state (44 atoms, 16 k-points, further k-points of its own for the field's response): 3.1 min on 16 vCPUs (AMD EPYC)"}], "GGAs": [{"method": "BLYP", "program": "dft", "structure_from": "BLYP", "calculation": "the dielectric response", "qualified_as": {"refractive index": "of the electrons alone, at long wavelengths", "birefringence": "of the electrons alone, at long wavelengths; in size"}, "values": {"static permittivity": 9.73, "electronic permittivity": 3.13, "refractive index": 1.77, "birefringence": 0.229}, "details": {"static permittivity": "a mean over directions, with 13.7 along a, 6.81 along b and 8.66 along c of the calculated Cmce cell", "electronic permittivity": "a mean over directions, with 3.58 along a, 2.77 along b and 3.03 along c of the calculated Cmce cell", "refractive index": "a mean over directions, with 1.89 along a, 1.66 along b and 1.74 along c of the calculated Cmce cell"}, "vCPU_hours": 0.61, "longest_run": "BLYP DFPT Γ-point phonons, permittivity and Born charges with their ground state (44 atoms, 16 k-points, further k-points of its own for the field's response): 2.3 min on 16 vCPUs (AMD EPYC)"}, {"method": "PBE", "program": "dft", "structure_from": "PBE", "calculation": "the dielectric response", "qualified_as": {"refractive index": "of the electrons alone, at long wavelengths", "birefringence": "of the electrons alone, at long wavelengths; in size"}, "values": {"static permittivity": 9.49, "electronic permittivity": 3.17, "refractive index": 1.78, "birefringence": 0.226}, "details": {"static permittivity": "a mean over directions, with 13.6 along a, 6.57 along b and 8.31 along c of the calculated Cmce cell", "electronic permittivity": "a mean over directions, with 3.62 along a, 2.81 along b and 3.07 along c of the calculated Cmce cell", "refractive index": "a mean over directions, with 1.9 along a, 1.68 along b and 1.75 along c of the calculated Cmce cell"}, "vCPU_hours": 4.1, "longest_run": "PBE DFPT Γ-point phonons, permittivity and Born charges with their ground state (44 atoms, 16 k-points): 15 min on 16 vCPUs (AMD EPYC)"}, {"method": "PBEsol", "program": "dft", "structure_from": "PBEsol", "calculation": "the dielectric response", "qualified_as": {"refractive index": "of the electrons alone, at long wavelengths", "birefringence": "of the electrons alone, at long wavelengths; in size"}, "values": {"static permittivity": 9.17, "electronic permittivity": 3.26, "refractive index": 1.81, "birefringence": 0.229}, "details": {"static permittivity": "a mean over directions, with 13.3 along a, 6.31 along b and 7.93 along c of the calculated Cmce cell", "electronic permittivity": "a mean over directions, with 3.73 along a, 2.89 along b and 3.17 along c of the calculated Cmce cell", "refractive index": "a mean over directions, with 1.93 along a, 1.7 along b and 1.78 along c of the calculated Cmce cell"}, "vCPU_hours": 0.47, "longest_run": "PBEsol DFPT Γ-point phonons, permittivity and Born charges with their ground state (44 atoms, 16 k-points, further k-points of its own for the field's response): 1.8 min on 16 vCPUs (AMD EPYC)"}, {"method": "revPBE", "program": "dft", "structure_from": "revPBE", "calculation": "the dielectric response", "qualified_as": {"refractive index": "of the electrons alone, at long wavelengths", "birefringence": "of the electrons alone, at long wavelengths; in size"}, "values": {"static permittivity": 10.1, "electronic permittivity": 3.06, "refractive index": 1.75, "birefringence": 0.228}, "details": {"static permittivity": "a mean over directions, with 14.1 along a, 7.12 along b and 9.07 along c of the calculated Cmce cell", "electronic permittivity": "a mean over directions, with 3.5 along a, 2.7 along b and 2.96 along c of the calculated Cmce cell", "refractive index": "a mean over directions, with 1.87 along a, 1.64 along b and 1.72 along c of the calculated Cmce cell"}, "vCPU_hours": 0.68, "longest_run": "revPBE DFPT Γ-point phonons, permittivity and Born charges with their ground state (44 atoms, 16 k-points, further k-points of its own for the field's response): 2.6 min on 16 vCPUs (AMD EPYC)"}, {"method": "RPBE", "program": "dft", "structure_from": "RPBE", "calculation": "the dielectric response", "qualified_as": {"refractive index": "of the electrons alone, at long wavelengths", "birefringence": "of the electrons alone, at long wavelengths; in size"}, "values": {"static permittivity": 10.1, "electronic permittivity": 3.04, "refractive index": 1.74, "birefringence": 0.227}, "details": {"static permittivity": "a mean over directions, with 14.2 along a, 7.1 along b and 9.19 along c of the calculated Cmce cell", "electronic permittivity": "a mean over directions, with 3.49 along a, 2.69 along b and 2.95 along c of the calculated Cmce cell", "refractive index": "a mean over directions, with 1.87 along a, 1.64 along b and 1.72 along c of the calculated Cmce cell"}, "vCPU_hours": 0.6, "longest_run": "RPBE DFPT Γ-point phonons, permittivity and Born charges with their ground state (44 atoms, 18 k-points, 18-point k-mesh for the density and further k-points of its own for the field's response): 2.2 min on 16 vCPUs (AMD EPYC)"}], "GGAs with dispersion forces": [{"method": "PBE+D3", "program": "dft", "structure_from": "PBE+D3", "calculation": "the dielectric response", "qualified_as": {"refractive index": "of the electrons alone, at long wavelengths", "birefringence": "of the electrons alone, at long wavelengths; in size"}, "caution": "Some of these results are doubtful; see the notes after them.", "values": {"static permittivity": 9.25, "electronic permittivity": 3.22, "refractive index": 1.8, "birefringence": 0.226}, "details": {"static permittivity": "a mean over directions, with 13.6 along a, 6.22 along b and 7.95 along c of the calculated Cmce cell", "electronic permittivity": "a mean over directions, with 3.68 along a, 2.86 along b and 3.13 along c of the calculated Cmce cell", "refractive index": "a mean over directions, with 1.92 along a, 1.69 along b and 1.77 along c of the calculated Cmce cell"}, "vCPU_hours": 3.8, "longest_run": "PBE+D3 DFPT Γ-point phonons, permittivity and Born charges with their ground state (44 atoms, 16 k-points): 14 min on 16 vCPUs (AMD EPYC)", "notes_on_the_results": {"notes": ["D3's coefficients change steeply with this crystal's size, which may have given it a false cell, energy, modulus or magnetic order."]}}, {"method": "revPBE+D3", "program": "dft", "structure_from": "revPBE+D3", "calculation": "the dielectric response", "qualified_as": {"refractive index": "of the electrons alone, at long wavelengths", "birefringence": "of the electrons alone, at long wavelengths; in size"}, "caution": "Some of these results are doubtful; see the notes after them.", "values": {"static permittivity": 9.25, "electronic permittivity": 3.19, "refractive index": 1.79, "birefringence": 0.227}, "details": {"static permittivity": "a mean over directions, with 13.7 along a, 6.06 along b and 7.97 along c of the calculated Cmce cell", "electronic permittivity": "a mean over directions, with 3.65 along a, 2.84 along b and 3.1 along c of the calculated Cmce cell", "refractive index": "a mean over directions, with 1.91 along a, 1.68 along b and 1.76 along c of the calculated Cmce cell"}, "vCPU_hours": 6.2, "longest_run": "revPBE+D3 DFPT Γ-point phonons, permittivity and Born charges with their ground state (44 atoms, 16 k-points): 23 min on 16 vCPUs (AMD EPYC)", "notes_on_the_results": {"notes": ["D3's coefficients change steeply with this crystal's size, which may have given it a false cell, energy, modulus or magnetic order."]}}], "meta-GGAs": [{"method": "r²SCAN", "program": "dft", "structure_from": "r²SCAN", "calculation": "the dielectric response", "qualified_as": {"refractive index": "of the electrons alone, at long wavelengths", "birefringence": "of the electrons alone, at long wavelengths; in size"}, "values": {"static permittivity": 8.62, "electronic permittivity": 3.09, "refractive index": 1.76, "birefringence": 0.2}, "details": {"static permittivity": "a mean over directions, with 12.5 along a, 5.84 along b and 7.54 along c of the calculated Cmce cell", "electronic permittivity": "a mean over directions, with 3.48 along a, 2.77 along b and 3.03 along c of the calculated Cmce cell", "refractive index": "a mean over directions, with 1.87 along a, 1.67 along b and 1.74 along c of the calculated Cmce cell"}, "vCPU_hours": 0.53, "longest_run": "r²SCAN DFPT Γ-point phonons, permittivity and Born charges with their ground state (44 atoms, 16 k-points, further k-points of its own for the field's response): 2.0 min on 16 vCPUs (AMD EPYC)"}, {"method": "r²SCAN", "program": "dft", "structure_from": "r²SCAN+rVV10", "calculation": "the dielectric response", "qualified_as": {"refractive index": "of the electrons alone, at long wavelengths", "birefringence": "of the electrons alone, at long wavelengths; in size"}, "values": {"electronic permittivity": 3.14, "refractive index": 1.77, "birefringence": 0.2}, "details": {"electronic permittivity": "a mean over directions, with 3.52 along a, 2.81 along b and 3.07 along c of the calculated Cmce cell", "refractive index": "a mean over directions, with 1.88 along a, 1.68 along b and 1.75 along c of the calculated Cmce cell"}, "vCPU_hours": 2.0, "longest_run": "r²SCAN+rVV10 finite-difference Γ-point phonons with their ground state (44 atoms, 16 k-points): 7.1 min on 16 vCPUs (AMD EPYC)", "time_is_shared_with": ["r²SCAN+rVV10"]}, {"method": "r²SCAN", "program": "dft", "structure_from": "r²SCAN+D4", "calculation": "the dielectric response", "qualified_as": {"refractive index": "of the electrons alone, at long wavelengths", "birefringence": "of the electrons alone, at long wavelengths; in size"}, "values": {"electronic permittivity": 3.12, "refractive index": 1.77, "birefringence": 0.2}, "details": {"electronic permittivity": "a mean over directions, with 3.5 along a, 2.8 along b and 3.05 along c of the calculated Cmce cell", "refractive index": "a mean over directions, with 1.87 along a, 1.67 along b and 1.75 along c of the calculated Cmce cell"}, "vCPU_hours": 5.2, "longest_run": "r²SCAN+D4 finite-difference Γ-point phonons with their ground state (44 atoms, 16 k-points): 19 min on 16 vCPUs (AMD EPYC)", "time_is_shared_with": ["r²SCAN+D4"]}, {"method": "r²SCAN+D3", "program": "dft", "structure_from": "r²SCAN+D3", "calculation": "the dielectric response", "qualified_as": {"refractive index": "of the electrons alone, at long wavelengths", "birefringence": "of the electrons alone, at long wavelengths; in size"}, "values": {"static permittivity": 8.51, "electronic permittivity": 3.13, "refractive index": 1.77, "birefringence": 0.199}, "details": {"static permittivity": "a mean over directions, with 12.4 along a, 5.68 along b and 7.44 along c of the calculated Cmce cell", "electronic permittivity": "a mean over directions, with 3.51 along a, 2.81 along b and 3.06 along c of the calculated Cmce cell", "refractive index": "a mean over directions, with 1.87 along a, 1.67 along b and 1.75 along c of the calculated Cmce cell"}, "vCPU_hours": 5.4, "longest_run": "r²SCAN+D3 DFPT Γ-point phonons, permittivity and Born charges with their ground state (44 atoms, 16 k-points): 20 min on 16 vCPUs (AMD EPYC)"}, {"method": "r²SCAN+D4", "program": "dft", "structure_from": "r²SCAN+D4", "calculation": "the dielectric response", "values": {"static permittivity": 8.55}, "details": {"static permittivity": "a mean over directions, with 12.4 along a, 5.74 along b and 7.47 along c of the calculated Cmce cell"}, "vCPU_hours": 5.2, "longest_run": "r²SCAN+D4 finite-difference Γ-point phonons with their ground state (44 atoms, 16 k-points): 19 min on 16 vCPUs (AMD EPYC)", "time_is_shared_with": ["r²SCAN"]}, {"method": "r²SCAN+rVV10", "program": "dft", "structure_from": "r²SCAN+rVV10", "calculation": "the dielectric response", "values": {"static permittivity": 8.48}, "details": {"static permittivity": "a mean over directions, with 12.4 along a, 5.64 along b and 7.42 along c of the calculated Cmce cell"}, "vCPU_hours": 2.0, "longest_run": "r²SCAN+rVV10 finite-difference Γ-point phonons with their ground state (44 atoms, 16 k-points): 7.1 min on 16 vCPUs (AMD EPYC)", "time_is_shared_with": ["r²SCAN"]}], "functionals with a Hubbard U": [{"method": "PBE+U", "program": "dft", "structure_from": "PBE+U", "calculation": "the dielectric response", "qualified_as": {"refractive index": "of the electrons alone, at long wavelengths", "birefringence": "of the electrons alone, at long wavelengths; in size"}, "values": {"static permittivity": 9.19, "electronic permittivity": 3.12, "refractive index": 1.77, "birefringence": 0.189}, "details": {"static permittivity": "a mean over directions, with 12.6 along a, 6.66 along b and 8.3 along c of the calculated Cmce cell", "electronic permittivity": "a mean over directions, with 3.48 along a, 2.81 along b and 3.07 along c of the calculated Cmce cell", "refractive index": "a mean over directions, with 1.86 along a, 1.68 along b and 1.75 along c of the calculated Cmce cell"}, "vCPU_hours": 4.5, "longest_run": "PBE+U DFPT Γ-point phonons, permittivity and Born charges with their ground state (44 atoms, 16 k-points): 17 min on 16 vCPUs (AMD EPYC)"}], "hybrid functionals": [{"method": "B3LYP", "program": "dft", "structure_from": "B3LYP", "calculation": "the dielectric response", "qualified_as": {"refractive index": "of the electrons alone, at long wavelengths", "birefringence": "of the electrons alone, at long wavelengths; in size"}, "notes": ["Those differ slightly, which adds to the error of any difference between the runs, and can by itself fail a check."], "caution": "Some of these results are doubtful; see the notes after them.", "values": {"static permittivity": 8.93, "electronic permittivity": 2.93, "refractive index": 1.71, "birefringence": 0.174}, "details": {"static permittivity": "a mean over directions, with 12.3 along a, 6.38 along b and 8.09 along c of the calculated Cmce cell", "electronic permittivity": "a mean over directions, with 3.25 along a, 2.65 along b and 2.88 along c of the calculated Cmce cell", "refractive index": "a mean over directions, with 1.8 along a, 1.63 along b and 1.7 along c of the calculated Cmce cell"}, "vCPU_hours": 46, "longest_run": "B3LYP DFPT Γ-point phonons with their ground state (44 atoms, 12 k-points): 76 min on 32 vCPUs (AMD EPYC)", "notes_on_the_results": {"notes": ["The field's k-mesh was a little too coarse. So the response is corrected by two thirds of the change that r²SCAN shows from that mesh to a converged one, since HSE06's electronic permittivity changed by about that share in our tests."]}}, {"method": "HSE06", "program": "dft", "structure_from": "HSE06", "calculation": "the dielectric response", "qualified_as": {"refractive index": "of the electrons alone, at long wavelengths", "birefringence": "of the electrons alone, at long wavelengths; in size"}, "values": {"static permittivity": 8.67, "electronic permittivity": 2.91, "refractive index": 1.71, "birefringence": 0.165}, "details": {"static permittivity": "a mean over directions, with 11.9 along a, 6.22 along b and 7.87 along c of the calculated Cmce cell", "electronic permittivity": "a mean over directions, with 3.21 along a, 2.65 along b and 2.88 along c of the calculated Cmce cell", "refractive index": "a mean over directions, with 1.79 along a, 1.63 along b and 1.7 along c of the calculated Cmce cell"}, "vCPU_hours": 15, "longest_run": "HSE06 DFPT Γ-point phonons with their ground state (44 atoms, 12 k-points): 18 min on 32 vCPUs (AMD EPYC)"}, {"method": "HSE06+D3", "program": "dft", "structure_from": "HSE06+D3", "calculation": "the dielectric response", "qualified_as": {"refractive index": "of the electrons alone, at long wavelengths", "birefringence": "of the electrons alone, at long wavelengths; in size"}, "caution": "Some of these results are doubtful; see the notes after them.", "values": {"static permittivity": 8.25, "electronic permittivity": 3.0, "refractive index": 1.73, "birefringence": 0.164}, "details": {"static permittivity": "a mean over directions, with 11.7 along a, 5.69 along b and 7.41 along c of the calculated Cmce cell", "electronic permittivity": "a mean over directions, with 3.3 along a, 2.73 along b and 2.96 along c of the calculated Cmce cell", "refractive index": "a mean over directions, with 1.82 along a, 1.65 along b and 1.72 along c of the calculated Cmce cell"}, "vCPU_hours": 18, "longest_run": "HSE06+D3 DFPT Γ-point phonons with their ground state (44 atoms, 12 k-points): 24 min on 32 vCPUs (AMD EPYC)", "notes_on_the_results": {"notes": ["D3's coefficients change steeply with this crystal's size, which may have given it a false cell, energy, modulus or magnetic order."]}}, {"method": "HSEsol", "program": "dft", "structure_from": "HSEsol", "calculation": "the dielectric response", "qualified_as": {"refractive index": "of the electrons alone, at long wavelengths", "birefringence": "of the electrons alone, at long wavelengths; in size"}, "values": {"static permittivity": 8.46, "electronic permittivity": 2.98, "refractive index": 1.73, "birefringence": 0.166}, "details": {"static permittivity": "a mean over directions, with 11.7 along a, 6.05 along b and 7.6 along c of the calculated Cmce cell", "electronic permittivity": "a mean over directions, with 3.28 along a, 2.71 along b and 2.94 along c of the calculated Cmce cell", "refractive index": "a mean over directions, with 1.81 along a, 1.65 along b and 1.72 along c of the calculated Cmce cell"}, "vCPU_hours": 43, "longest_run": "HSEsol DFPT Γ-point phonons with their ground state (44 atoms, 12 k-points): 70 min on 32 vCPUs (AMD EPYC)"}, {"method": "PBE0", "program": "dft", "structure_from": "PBE0", "calculation": "the dielectric response", "qualified_as": {"refractive index": "of the electrons alone, at long wavelengths", "birefringence": "of the electrons alone, at long wavelengths; in size"}, "values": {"static permittivity": 8.65, "electronic permittivity": 2.91, "refractive index": 1.71, "birefringence": 0.162}, "details": {"static permittivity": "a mean over directions, with 11.9 along a, 6.21 along b and 7.85 along c of the calculated Cmce cell", "electronic permittivity": "a mean over directions, with 3.2 along a, 2.65 along b and 2.88 along c of the calculated Cmce cell", "refractive index": "a mean over directions, with 1.79 along a, 1.63 along b and 1.7 along c of the calculated Cmce cell"}, "vCPU_hours": 53, "longest_run": "PBE0 DFPT Γ-point phonons with their ground state (44 atoms, 12 k-points): 86 min on 32 vCPUs (AMD EPYC)"}, {"method": "r²SCAN0", "program": "dft", "structure_from": "r²SCAN0", "calculation": "the dielectric response", "qualified_as": {"refractive index": "of the electrons alone, at long wavelengths", "birefringence": "of the electrons alone, at long wavelengths; in size"}, "values": {"static permittivity": 8.16, "electronic permittivity": 2.89, "refractive index": 1.7, "birefringence": 0.151}, "details": {"static permittivity": "a mean over directions, with 11.4 along a, 5.73 along b and 7.36 along c of the calculated Cmce cell", "electronic permittivity": "a mean over directions, with 3.16 along a, 2.64 along b and 2.87 along c of the calculated Cmce cell", "refractive index": "a mean over directions, with 1.78 along a, 1.63 along b and 1.69 along c of the calculated Cmce cell"}, "vCPU_hours": 78, "longest_run": "r²SCAN0 DFPT Γ-point phonons with their ground state (44 atoms, 12 k-points): 2.3 h on 32 vCPUs (Intel Xeon)"}, {"method": "r²SCANh", "program": "dft", "structure_from": "r²SCANh", "calculation": "the dielectric response", "qualified_as": {"refractive index": "of the electrons alone, at long wavelengths", "birefringence": "of the electrons alone, at long wavelengths; in size"}, "values": {"static permittivity": 8.43, "electronic permittivity": 3.0, "refractive index": 1.73, "birefringence": 0.177}, "details": {"static permittivity": "a mean over directions, with 12 along a, 5.79 along b and 7.46 along c of the calculated Cmce cell", "electronic permittivity": "a mean over directions, with 3.33 along a, 2.72 along b and 2.96 along c of the calculated Cmce cell", "refractive index": "a mean over directions, with 1.82 along a, 1.65 along b and 1.72 along c of the calculated Cmce cell"}, "vCPU_hours": 56, "longest_run": "r²SCANh DFPT Γ-point phonons with their ground state (44 atoms, 12 k-points): 91 min on 32 vCPUs (AMD EPYC)"}]}}